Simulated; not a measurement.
{"material": "amorphous SiO₂/largely crystalline HfO₂ with an oxide layer of 75% Eu and 25% La", "family": "dipole layers between amorphous silica and largely crystalline hafnia", "design": {"dopant": "Eu", "codopant": "La", "share": 25}, "added_cations_1e14_per_cm2": {"Eu": 5.44, "La": 1.81}, "method": "Learned potentials made this structure. NEP89 quenched the two films, and PET-MAD relaxed them, and then, with every mass set to 25 u, melted the middle of the stack at 5000 K, held it at 3200 K for 4.5 ps, cooled it to 1400 K in 9 ps and then to 100 K, and relaxed it. r²SCAN in VASP at 420 eV (PAW, Γ point, dipole correction) then relaxed it for up to 12 steps, towards 0.12 eV/Å. Atoms tagged 0 stayed where the potentials put them, and those tagged 2 moved as one body. A threshold shift is the vacuum step of a blank, which is the same stack with a layer of HfO₂, less this stack's. The learned potential is poor for open 4f shells, so it melted Y in place of Eu, and only the DFT relaxation tells the two apart. There Eu is trivalent, with its 4f electrons held in the core, so their levels are left out of the gap. Our DFT code has no PAW file of Eu, Gd or Yb with 4f in the core, so VASP calculated these cells. The undoped ones are our DFT code's.", "check_against_measurements": "This method missed its check: for six elements, differences between mean shifts were 0.32 V off, where 0.25 was allowed and predicting no change gives 0.44. That supports a large change's direction, and not its size. The other quantities are unchecked. No measured shift was compared for Eu.", "limits": "There is no silicon channel, gate metal or fixed charge, and the layer was put at the interface by hand. The potentials have no explicit long-range electrostatics. PET-MAD's energies favour large dipoles more than r²SCAN's do, so it probably exaggerates differences between layers. The slab's free faces can set its gap. The melt's height is fixed by an assumed volume for each oxide, which the added thickness mostly repeats.", "note": "This is one small glass. Its step scatters from glass to glass by 0.6 to 1.2 V, depending on the layer, so only the mean of many is a prediction. A state's shares are of its weight inside VASP's PAW spheres, and another division would give other shares.", "zero_of_the_shifts": "The blank only adds HfO₂ to HfO₂, which should shift nothing, yet its vacuum step lies 0.26 ± 0.05 V from that of the stack with no layer, for an unknown cause. So the zero of these shifts is unsure by about that much, and those from the blank were mostly more negative than the measured ones.", "threshold_shift_of_all_cells_V": {"mean": -0.453, "standard_error": 0.068, "cells": 128, "mean_from_the_stack_with_no_layer": -0.188}, "r2SCAN": {"vacuum_step_hafnia_less_silica_eV": -1.104, "slab_gap_eV": 4.33, "highest_filled_state_shares": {"Si": 0.0, "O": 0.89, "Hf": 0.09, "Eu": 0.01, "La": 0.0}, "lowest_empty_state_shares": {"Si": 0.0, "O": 0.14, "Hf": 0.85, "Eu": 0.01, "La": 0.01}, "threshold_shift_V": -0.917, "largest_force_left_eV_per_angstrom": 0.386, "dopants": {"Eu": {"effective_coordination_number": 5.96, "oxygen_bond_angstrom": 2.35, "share_of_its_oxygens_on_Si": 0.52, "share_of_its_oxygens_on_Hf": 0.55}, "La": {"effective_coordination_number": 5.45, "oxygen_bond_angstrom": 2.449, "share_of_its_oxygens_on_Si": 0.5, "share_of_its_oxygens_on_Hf": 0.58}}, "Si_O_Si_bridges": 41, "oxygens_on_one_Si": 14, "O_O_bonds": 0}, "structure_from_the_learned_potentials": {"cell_angstrom": [10.5, 10.5, 29.0], "elements": "Si O O Si O O Si O O O O O O O O O O O Si Si O Si O O O O Si Si O O Si O O Si Si O Si O Si Si O O O O Si Si O O O O O O O Si Si O O O Si Si Si O O Si O O O Si O O O Si O Hf Hf O Hf O O O Hf O O Hf O O O O O O Hf Hf Hf O O O O Hf O Hf Hf O O Hf Hf O O Hf O Hf Hf O Hf O Hf O Hf O O O O O Hf O O Hf O O O Hf O O O O O O O O O O O Hf O Hf O O O O Eu O Eu O O O O Eu O Eu O O La La Eu Eu", "tags": "11011001011100100110111101100100010001010000011110010010001101101000101011122212211221222112121122221112122112222112111122112212112121122122111211111111111111111111", "positions_angstrom": [[2.776, 9.223, 10.746], [3.384, 6.631, 9.676], [6.627, 9.704, 5.26], [1.582, 2.514, 16.503], [7.816, 6.416, 12.135], [6.718, 4.893, 7.454], [4.509, 2.993, 8.167], [5.9, 2.893, 8.995], [7.6, 8.615, 7.551], [0.922, 1.304, 15.656], [5.278, 6.122, 11.426], [7.892, 0.777, 13.385], [5.556, 5.339, 5.116], [1.045, 4.351, 5.777], [3.893, 9.618, 9.637], [8.348, 3.036, 8.117], [1.243, 9.675, 5.39], [7.26, 4.874, 10.019], [0.396, 2.399, 11.859], [0.204, 8.68, 6.167], [2.613, 5.724, 12.116], [6.993, 9.962, 13.55], [0.81, 1.225, 12.904], [9.055, 9.472, 9.691], [4.457, 6.346, 7.236], [6.244, 10.177, 15.073], [3.697, 6.54, 11.281], [7.862, 9.688, 6.336], [9.864, 2.401, 6.08], [10.09, 2.11, 10.437], [4.021, 10.445, 8.276], [7.293, 3.114, 5.668], [2.915, 6.08, 5.143], [0.468, 3.336, 9.666], [3.371, 5.82, 8.299], [4.822, 3.277, 6.587], [7.117, 3.914, 8.697], [1.282, 8.698, 10.206], [1.555, 5.878, 6.033], [6.811, 6.213, 10.861], [3.652, 4.265, 8.716], [3.831, 10.454, 5.156], [1.917, 5.953, 7.614], [3.85, 1.557, 8.366], [6.113, 4.17, 6.115], [2.286, 0.485, 13.118], [6.953, 7.523, 9.89], [10.4, 4.793, 9.942], [3.442, 8.111, 11.735], [1.891, 1.73, 6.009], [5.171, 9.845, 7.294], [0.481, 3.729, 16.548], [8.015, 0.734, 6.825], [0.844, 2.901, 6.513], [8.395, 6.969, 13.566], [9.223, 9.119, 5.658], [2.683, 10.059, 7.441], [0.941, 3.118, 8.127], [10.441, 8.619, 9.294], [8.14, 8.214, 9.046], [2.395, 0.167, 5.954], [1.584, 3.208, 10.992], [5.741, 9.351, 12.783], [8.362, 2.306, 6.646], [9.508, 7.243, 9.162], [4.749, 7.971, 5.237], [0.517, 7.113, 5.775], [4.431, 6.442, 5.622], [8.088, 8.622, 13.802], [0.293, 8.938, 7.774], [2.986, 3.158, 16.029], [5.069, 9.499, 5.695], [5.162, 9.132, 18.251], [6.279, 2.153, 19.763], [9.166, 0.21, 18.402], [3.749, 9.118, 22.064], [4.867, 7.37, 22.353], [6.232, 0.367, 23.826], [2.467, 7.321, 19.969], [3.748, 5.623, 22.065], [4.864, 0.369, 22.35], [2.634, 5.818, 17.791], [9.949, 2.08, 18.321], [7.53, 9.112, 23.454], [3.749, 2.121, 22.063], [10.446, 7.398, 20.225], [9.0, 5.616, 22.065], [6.276, 2.113, 21.867], [8.674, 0.363, 23.876], [8.271, 3.823, 16.385], [9.252, 7.383, 18.582], [2.282, 9.117, 23.458], [1.448, 5.635, 19.75], [3.425, 3.87, 23.877], [2.14, 9.671, 14.068], [5.171, 3.933, 20.166], [8.674, 3.861, 23.875], [4.864, 3.871, 22.351], [8.679, 7.364, 23.882], [7.527, 2.112, 23.452], [3.863, 0.251, 18.469], [7.594, 3.654, 19.332], [5.394, 7.561, 16.052], [2.279, 2.119, 23.453], [3.939, 7.447, 17.537], [0.983, 3.869, 23.827], [9.001, 9.112, 22.064], [1.427, 9.046, 19.833], [8.839, 0.195, 16.4], [10.118, 7.364, 22.356], [10.114, 3.864, 22.352], [1.03, 9.108, 21.874], [7.53, 5.613, 23.454], [10.359, 0.367, 20.224], [6.463, 9.014, 19.775], [3.431, 7.371, 23.884], [1.071, 2.117, 19.76], [10.497, 5.694, 18.249], [5.042, 1.959, 18.107], [2.081, 1.815, 17.931], [6.278, 9.11, 21.87], [6.237, 7.364, 23.827], [6.766, 5.23, 16.318], [2.368, 3.821, 19.673], [6.233, 3.867, 23.825], [2.279, 5.619, 23.457], [2.425, 0.388, 19.939], [1.026, 2.113, 21.869], [9.626, 7.54, 16.489], [9.259, 3.996, 18.183], [6.277, 5.614, 21.869], [5.118, 0.333, 20.218], [1.027, 5.613, 21.871], [10.353, 3.877, 20.162], [7.908, 8.943, 18.226], [3.425, 0.37, 23.876], [8.999, 2.112, 22.061], [5.242, 7.32, 20.187], [0.988, 7.364, 23.832], [0.984, 0.369, 23.826], [2.683, 7.73, 15.887], [6.481, 5.694, 19.734], [7.739, 7.314, 20.051], [10.115, 0.363, 22.352], [2.554, 0.061, 11.577], [3.674, 0.095, 16.32], [10.214, 3.488, 12.863], [9.966, 6.557, 13.61], [0.487, 5.362, 11.9], [7.901, 5.83, 18.034], [4.681, 1.835, 15.392], [5.349, 5.7, 17.974], [7.546, 0.565, 19.525], [3.533, 1.329, 13.672], [7.56, 6.354, 14.836], [7.562, 8.668, 16.093], [5.533, 3.837, 15.867], [4.328, 8.939, 14.483], [0.075, 9.184, 18.269], [2.642, 9.074, 18.114], [0.82, 6.103, 15.951], [9.247, 1.956, 14.86], [3.895, 3.971, 18.045], [1.565, 9.719, 16.238]]}, "structure_after_r2SCAN": {"cell_angstrom": [10.5, 10.5, 29.0], "elements": "Si O O Si O O Si O O O O O O O O O O O Si Si O Si O O O O Si Si O O Si O O Si Si O Si O Si Si O O O O Si Si O O O O O O O Si Si O O O Si Si Si O O Si O O O Si O O O Si O Hf Hf O Hf O O O Hf O O Hf O O O O O O Hf Hf Hf O O O O Hf O Hf Hf O O Hf Hf O O Hf O Hf Hf O Hf O Hf O Hf O O O O O Hf O O Hf O O O Hf O O O O O O O O O O O Hf O Hf O O O O Eu O Eu O O O O Eu O Eu O O La La Eu Eu", "tags": "11011001011100100110111101100100010001010000011110010010001101101000101011122212211221222112121122221112122112222112111122112212112121122122111211111111111111111111", "positions_angstrom": [[2.722, 9.132, 10.654], [3.417, 6.635, 9.677], [6.627, 9.704, 5.26], [1.61, 2.474, 16.233], [7.885, 6.422, 12.028], [6.718, 4.893, 7.454], [4.509, 2.993, 8.167], [5.902, 2.892, 8.987], [7.6, 8.615, 7.551], [0.907, 1.273, 15.419], [5.297, 6.128, 11.447], [7.979, 0.784, 13.121], [5.556, 5.339, 5.116], [1.045, 4.351, 5.777], [3.877, 9.557, 9.6], [8.348, 3.036, 8.117], [1.243, 9.675, 5.39], [7.24, 4.861, 10.018], [0.305, 2.477, 11.781], [0.204, 8.68, 6.167], [2.636, 5.71, 12.093], [7.039, 9.998, 13.272], [0.731, 1.29, 12.785], [9.066, 9.387, 9.725], [4.457, 6.346, 7.236], [6.21, 10.265, 14.745], [3.723, 6.532, 11.282], [7.862, 9.688, 6.336], [9.864, 2.401, 6.08], [10.005, 2.144, 10.37], [4.021, 10.445, 8.276], [7.293, 3.114, 5.668], [2.915, 6.08, 5.143], [0.366, 3.368, 9.6], [3.371, 5.82, 8.299], [4.822, 3.277, 6.587], [7.117, 3.914, 8.697], [1.271, 8.438, 10.162], [1.555, 5.878, 6.033], [6.806, 6.211, 10.826], [3.652, 4.265, 8.716], [3.831, 10.454, 5.156], [1.917, 5.953, 7.614], [3.85, 1.557, 8.366], [6.113, 4.17, 6.115], [2.132, 0.42, 12.898], [6.902, 7.505, 9.839], [10.262, 4.814, 9.821], [3.441, 8.118, 11.732], [1.891, 1.73, 6.009], [5.171, 9.845, 7.294], [0.519, 3.689, 16.344], [8.015, 0.734, 6.825], [0.844, 2.901, 6.513], [8.414, 7.018, 13.456], [9.223, 9.119, 5.658], [2.683, 10.059, 7.441], [0.941, 3.118, 8.127], [10.417, 8.516, 9.26], [8.113, 8.184, 9.031], [2.395, 0.167, 5.954], [1.486, 3.29, 10.916], [5.836, 9.386, 12.436], [8.362, 2.306, 6.646], [9.455, 7.178, 9.066], [4.749, 7.971, 5.237], [0.517, 7.113, 5.775], [4.431, 6.442, 5.622], [8.094, 8.65, 13.645], [0.293, 8.938, 7.774], [2.986, 3.114, 15.684], [5.069, 9.499, 5.695], [5.266, 9.1, 17.9], [6.291, 2.111, 19.471], [9.204, 0.182, 18.198], [3.804, 9.086, 21.766], [4.921, 7.338, 22.055], [6.286, 0.335, 23.528], [2.495, 7.29, 19.742], [3.802, 5.592, 21.767], [4.919, 0.337, 22.052], [2.675, 5.821, 17.533], [10.012, 2.036, 18.084], [7.585, 9.08, 23.156], [3.804, 2.089, 21.765], [10.485, 7.374, 19.946], [9.054, 5.584, 21.767], [6.33, 2.081, 21.569], [8.729, 0.331, 23.578], [8.333, 3.788, 16.134], [9.295, 7.342, 18.316], [2.336, 9.085, 23.16], [1.5, 5.614, 19.476], [3.48, 3.839, 23.579], [1.928, 9.59, 13.797], [5.216, 3.904, 19.872], [8.729, 3.829, 23.577], [4.919, 3.84, 22.053], [8.734, 7.333, 23.584], [7.581, 2.08, 23.154], [3.9, 0.194, 18.151], [7.61, 3.569, 18.998], [5.274, 7.632, 15.663], [2.333, 2.087, 23.155], [3.942, 7.443, 17.182], [1.037, 3.837, 23.529], [9.056, 9.08, 21.766], [1.484, 9.004, 19.566], [8.803, 0.188, 16.218], [10.173, 7.332, 22.058], [10.169, 3.832, 22.054], [1.084, 9.076, 21.576], [7.584, 5.582, 23.156], [10.406, 0.336, 19.965], [6.486, 8.987, 19.499], [3.485, 7.339, 23.586], [1.139, 2.079, 19.476], [10.536, 5.665, 17.999], [5.096, 1.868, 17.802], [2.154, 1.798, 17.653], [6.332, 9.079, 21.572], [6.292, 7.333, 23.529], [6.844, 5.16, 16.103], [2.381, 3.788, 19.39], [6.287, 3.836, 23.527], [2.333, 5.588, 23.159], [2.46, 0.352, 19.628], [1.08, 2.081, 21.571], [9.679, 7.547, 16.264], [9.331, 3.951, 17.967], [6.331, 5.582, 21.571], [5.138, 0.27, 19.923], [1.082, 5.581, 21.573], [10.377, 3.847, 19.884], [7.987, 8.928, 18.052], [3.48, 0.338, 23.578], [9.053, 2.08, 21.763], [5.277, 7.302, 19.906], [1.042, 7.332, 23.534], [1.038, 0.337, 23.528], [2.606, 7.677, 15.61], [6.502, 5.683, 19.452], [7.764, 7.262, 19.777], [10.17, 0.331, 22.054], [2.286, 0.015, 11.327], [3.656, 0.039, 16.046], [10.139, 3.573, 12.779], [9.984, 6.613, 13.511], [0.462, 5.482, 11.753], [7.962, 5.772, 17.792], [4.736, 1.774, 15.078], [5.418, 5.748, 17.664], [7.573, 0.549, 19.286], [3.504, 1.087, 13.4], [7.558, 6.374, 14.691], [7.365, 8.715, 15.935], [5.561, 3.812, 15.686], [4.232, 8.974, 14.075], [0.114, 9.166, 18.032], [2.699, 9.004, 17.855], [0.836, 6.057, 15.682], [9.226, 1.958, 14.699], [3.95, 3.944, 17.716], [1.415, 9.629, 16.011]]}, "run_times": ["melt and quench of 2 cells with the learned potential PET-MAD, 64 runs (164 atoms): 1,841 to 7,386 s each on 4 vCPUs (AMD EPYC, Intel Xeon).", "r²SCAN relaxation in VASP, 128 runs (164 atoms): 1,684 to 7,032 s each on 16 vCPUs (AMD EPYC, Intel Xeon).", "HSE06 single point in VASP, 4 runs (164 atoms): 1,469 to 5,395 s each on 16 vCPUs (AMD EPYC, Intel Xeon)."]}